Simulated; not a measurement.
{"formula": "Sr6Bi2PN", "space_group": "P2_1/c", "property": "surface energy and band edges", "of": {"face": "(0 0 1)", "terminations": ["2 Sr, with PN at 0.31 Å beneath it as cut", "Sr, with 2 Bi at 0.15 Å beneath it as cut"]}, "method": {"name": "r²SCAN+rVV10 on a slab", "program": "dft"}, "notes": ["The cut breaks 10.1 Sr–Bi (3.43 to 3.85 Å), 1.7 Sr–N (2.62 Å) and 1.7 Sr–P (2.91 Å) bonds per nm², for the two new faces together.", "The slab's two sides differ, so its energy and stress are their means, and any pair of numbers is in the order of the terminations.", "The slab is bare and stoichiometric. A learned potential (PET-OMat) chose its cut.", "The values leave out spin–orbit coupling.", "The remaining notes are on the crystal's structure and ground state.", "Without spin–orbit coupling, the gap in r²SCAN+rVV10 of a compound of Pb, Bi or Po can be far wider than the real one, as it is in PbTe and Bi₂Te₃.", "With spin–orbit coupling a gap in r²SCAN+rVV10 is usually too narrow, so it needn't be nearer the real one than the gap without."], "caution": "Some of these results are doubtful; see the notes after them.", "structure": {"cell": {"a": 7.683, "b": 7.71, "c": 13.352, "beta": 125.06}, "sites": [["Sr", "4e", 0.2099, 0.0097, 0.2639], ["Sr", "4e", 0.2535, 0.6971, 0.0289], ["Sr", "4e", 0.3319, 0.2235, 0.0277], ["Bi", "4e", 0.2552, 0.0298, 0.7502], ["P", "2a", 0, 0, 0], ["N", "2d", 0.5, 0, 0.5]], "relaxed_in": "r²SCAN+rVV10", "starting_structure": "a calculated one from the Alexandria database", "slab": {"atoms": 40, "thickness_A": 21.9, "surface_cell": {"a": 7.68, "b": 7.71, "gamma": 90.0}}}, "values": {"mean_surface_energy_J_per_m2": null, "ionisation_energy_eV": null, "electron_affinity_eV": null}, "ground_state": {"method": "r²SCAN+rVV10", "program": "dft", "energy_above_hull_meV_per_atom": 36, "magnetic_order": "none"}, "notes_on_the_results": {"notes": ["As cut, the slab has an electric field inside, from a polar cut or from charge that passes between its sides, and it wasn't relaxed. Another termination of this face needn't have one. Such a field tilts a slab's levels, and makes its energy depend on its thickness. So its figures are unreliable, and none is given as a value."], "on_the_method": {"known_error": "None applies, since it gives no value."}}, "run_times": {"this_property": ["The learned potential PET-OMat, first guess at the structure, which DFT may not use (20 atoms): 9 s on 4 vCPUs (AMD EPYC).", "The learned potential PET-OMat, screening and relaxations of candidate slabs, 4 runs (at most 128 atoms): from 53 s (1 face) to 7.8 min (12 faces) on 16 vCPUs, summing to 11 min.", "r²SCAN+rVV10 relaxation in a fixed cell, 3 runs (9 k-points, cell with vacuum): from 42 s (60 atoms, 5 steps) to 1.9 min (40 atoms, 7 steps) on 16 vCPUs, summing to 3.7 min.", "r²SCAN+rVV10 single point, 16 runs: from 12 s (40 atoms, 6 k-points, cell with vacuum) to 4.5 min (60 atoms, 25 k-points, cell with vacuum) on 16 vCPUs, summing to 22 min.", "r²SCAN+rVV10 single point with band energies, 3 runs: from 13 s (20 atoms, 36 k-points, bands at 1 k-point) to 71 s (60 atoms, 12 k-points, bands at 14 k-points, cell with vacuum) on 16 vCPUs, summing to 99 s.", "HSE06 single point (20 atoms, 24 k-points): 33 s on 32 vCPUs (Intel Xeon).", "HSE06 single point (40 atoms, 6 k-points, cell with vacuum): 2.9 min on 16 vCPUs (Intel Xeon).", "Together these used 11 vCPU-hours.", "These runs were for 5 cuts of its faces together."]}}